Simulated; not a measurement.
{"formula": "Ca4Pt2N", "space_group": "I4/mmm", "property": "electric field gradients and quadrupole couplings", "method": {"name": "r²SCAN", "program": "dft", "known_error": "In our tests on 74 crystals, 83 quadrupole couplings of various elements lay typically 10% from the measured ones, and within 25% four times in five, though small ones can be far off."}, "notes": ["The gradients are for atoms at rest. Vzz is the tensor's principal value of largest size. A coupling is the size of eQVzz/h, for the isotope's tabulated quadrupole moment Q (Stone, IAEA, INDC(NDS)-0833, 2021). A site's number counts its element's sites in the structure's order.", "Spin–orbit coupling is left out, which can move the gradients at and beside Pt. In our tests it moved some heavy elements' by next to nothing, and Bi's in Bi₂Se₃ by over half."], "caution": "Some of these results are doubtful; see the notes after them.", "values": {"sites": {"Ca1": {"Vzz_1e21_V_per_m2": -10.8, "asymmetry": 0.17, "isotope": "43Ca", "quadrupole_coupling_size_MHz": 10.7, "highest_NQR_line_MHz": 2.28}, "Ca2": {"Vzz_1e21_V_per_m2": -4.86, "asymmetry": 0.0, "isotope": "43Ca", "quadrupole_coupling_size_MHz": 4.8, "highest_NQR_line_MHz": 1.03}, "Pt": {"Vzz_1e21_V_per_m2": null}, "N": {"Vzz_1e21_V_per_m2": 2.62, "asymmetry": 0.0, "Vzz_axis": "along c (towards a neighbouring Ca)", "isotope": "14N", "quadrupole_coupling_size_MHz": 1.3, "highest_NQR_line_MHz": 0.972}}}, "structure": {"cell": {"a": 4.666, "c": 14.597}, "sites": [["Ca", "4c", 0, 0.5, 0], ["Ca", "4e", 0, 0, 0.167], ["Pt", "4e", 0, 0, 0.3635], ["N", "2a", 0, 0, 0]], "relaxed_in": "r²SCAN", "starting_structure": "a calculated one from the Alexandria database"}, "ground_state": {"method": "r²SCAN", "program": "dft", "energy_above_hull_meV_per_atom": 109, "magnetic_order": "none"}, "notes_on_the_results": {"notes": ["In 10²¹ V/m², Vzz comes out as +7.25 (asymmetry 0.00) at Pt. That isn't given as a value, since it's what is left of large parts that cancel, on which our codes have disagreed.", "By Löwdin's projections, N's p orbital along the axis of Vzz holds 1.38 electrons, and the two across it 1.47 each on average. These counts move charge from anions to cations, so they compare only between sites with like neighbours, and to about 0.03 electron. In our tests an imbalance of under 0.2 electron followed the gradient poorly.", "At Ca1 and Ca2, a coarser mesh of k-points may change the gradient by up to a quarter, or by 0.04 × 10²¹ V/m² where it is small."]}, "run_times": {"this_property": ["r²SCAN single point with electric field gradients (7 atoms, 2,700 k-points): 8 s on 16 vCPUs (AMD EPYC).", "r²SCAN single point with electric field gradients (7 atoms, 1,200 k-points): 16 s on 4 vCPUs (AMD EPYC).", "r²SCAN single point (7 atoms, 576 k-points): 14 s on 4 vCPUs (Intel Xeon).", "Together these used 4.1 vCPU-minutes."]}}